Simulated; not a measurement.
{"formula": "Mg3Sn2O7", "space_group": "Cmc2_1", "property": "spontaneous polarisation and its reversal", "method": {"name": "r²SCAN, by the Berry phase along a path from a relaxed non-polar structure, at 0 K", "program": "The DFT code, with our own scripts for that structure, the path, the branch and the barrier", "known_error": "In our tests on 22 ferroelectric phases, the polarisation at 0 K was typically 28% from the one measured at finite temperature and usually too high, by half or more in all five with barriers under 5 meV per atom. At worst it was 6.6 times the measured one in SrBi₂Ta₂O₉ and 3.5 times in Sn₂P₂S₆, or 1.9 and 2.3 times other published values, which we took up only after seeing those misses. No measurement tests the barrier or the field."}, "notes": ["The polarisation is the change from the reference, a non-polar structure halfway to the reversed crystal, on the one branch that the Berry phase follows over 8 points of a path from there to the crystal, which are interpolated and not relaxed. It is the charge that this route carries, and one that moves other atoms, or turns whole molecules, can give another size or the opposite sign.", "The reference was relaxed with its symmetry held, and is given with its own axes, origin and order of sites.", "The reference is the top of the path. Another route could be easier.", "The ideal field comes from the path's steepest slope of the energy against the polarisation, with the whole crystal turning over at once. Real crystals switch at far lower fields, by moving the walls between domains, if they don't break down first.", "The search went on to far references, which take a large shear, or a shift of over 1.2 Å for some atom or 0.56 Å as a root mean square.", "References were sought only in the crystal's primitive cell. An antipolar order that needs a larger cell wasn't tried, and could lie far lower, even below the crystal.", "Where a cation has a lone pair, as Pb, Bi and Sn can, r²SCAN can greatly overstate the polar distortion, as it did in PbTiO₃ and Sn₂P₂S₆.", "The values leave out spin–orbit coupling.", "The remaining notes are on the crystal's structure and ground state.", "The gap in r²SCAN is typically 20 to 30% too narrow, by our tests."], "structure": {"cell": {"a": 18.393, "b": 5.312, "c": 5.421}, "sites": [["Mg", "4a", 0, 0.2394, 0], ["Mg", "8b", 0.2002, 0.2651, 0.0958], ["Sn", "8b", 0.1054, 0.2523, 0.5374], ["O", "4a", 0, 0.1225, 0.625], ["O", "8b", 0.077, 0.411, 0.2026], ["O", "8b", 0.1371, 0.0691, 0.8491], ["O", "8b", 0.2075, 0.3806, 0.4626]], "relaxed_in": "r²SCAN", "starting_structure": "a calculated one from the Alexandria database"}, "values": {"spontaneous_polarisation_μC_per_cm2": 23.8, "switching_barrier_upper_bound_meV_per_atom": 68.6, "polar_well_depth_upper_bound_meV_per_atom": 68.6, "ideal_switching_field_upper_bound_MV_per_cm": 90.8, "its_components_along_the_axes_μC_per_cm2": {"c": 23.8}, "quanta_between_branches_μC_per_cm2": {"c": 32.8}, "shifts_along_the_polarisation_Å": {"Mg1": -0.12, "Mg2": 0.4, "Sn": 0.08, "O1": 0.56, "O2": -0.38, "O3": 0.42, "O4": -0.32}, "reference_band_gap_eV": 2.16, "reference_energy_above_the_crystal_meV_per_atom": 68.6, "reference_structure": {"space_group": "Cmcm", "cell": {"a": 18.783, "b": 5.234, "c": 5.613}, "sites": [["Mg", "4c", 0, 0.1908, 0.25], ["Mg", "8g", 0.2025, 0.2803, 0.25], ["Sn", "8g", 0.1037, 0.7473, 0.25], ["O", "4c", 0, 0.5758, 0.25], ["O", "8e", 0.067, 0, 0], ["O", "8e", 0.3546, 0, 0], ["O", "8g", 0.2016, 0.9099, 0.25]]}}, "ground_state": {"method": "r²SCAN", "program": "dft", "energy_above_hull_meV_per_atom": 70, "magnetic_order": "none"}, "notes_on_the_results": {"notes": ["The shifts of the crystal's sites run from the reference to the crystal, and are measured from the mean of the O atoms. The largest shift in any direction is 0.63 Å, of O.", "The path has a gap at every point that was calculated.", "Another reference, in space group C2/c, lies 120 meV per atom above the crystal. Its unrelaxed path's barrier is 162 meV per atom. By that route the polarisation would be 74.6 μC/cm² along −c, since other atoms end in other places, and so more or less charge is carried across the crystal.", "Another reference, in space group Cmce, lies 263 meV per atom above the crystal. Its unrelaxed path's barrier is 263 meV per atom. It gives the same polarisation.", "Another reference, in space group Cmcm, lies 323 meV per atom above the crystal. Its unrelaxed path's barrier is 323 meV per atom. By that route the polarisation would be 107 μC/cm² along −c, since other atoms end in other places, and so more or less charge is carried across the crystal.", "A far one, in space group C2/c, lies 242 meV per atom above the crystal. It gives no polarisation, since it has no gap, or one under 0.15 eV, in r²SCAN (whose gaps are usually too narrow)."]}, "run_times": {"this_property": ["r²SCAN relaxation, 7 runs (24 atoms): from 10 s (80 k-points, 2 steps) to 14 s (144 k-points, 4 steps) on 16 vCPUs (AMD EPYC), summing to 82 s.", "r²SCAN single point, 4 runs (24 atoms): from 8 s (189 k-points) to 22 s (324 k-points) on 16 vCPUs (AMD EPYC), summing to 51 s.", "r²SCAN single point (24 atoms, 144 k-points): 19 s on 4 vCPUs (AMD EPYC).", "r²SCAN single point with band energies, 4 runs (24 atoms): from 11 s (36 k-points, bands at 72 k-points) to 15 s (120 k-points, bands at 99 k-points) on 16 vCPUs, summing to 51 s.", "r²SCAN single point with band energies, 4 runs (24 atoms): from 10 s (36 k-points, bands at 4 k-points) to 17 s (120 k-points, bands at 8 k-points) on 4 vCPUs (AMD EPYC), summing to 49 s.", "r²SCAN single point with Berry-phase polarisation, 21 runs (24 atoms, 5×5×5 k-mesh): 58 s to 2.1 min each on 4 vCPUs (AMD EPYC), summing to 34 min.", "r²SCAN single point with Berry-phase polarisation, 7 runs (24 atoms, 5×5×5 k-mesh): 40 to 52 s each on 16 vCPUs (AMD EPYC), summing to 5.4 min.", "Together these used 4.6 vCPU-hours."]}}